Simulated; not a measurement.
{"formula": "Lu2CAt2", "space_group": "P-3m1", "property": "lattice thermal conductivity", "of": {"temperature_K": 300}, "method": {"name": "the phonons' Boltzmann equation with three-phonon, four-phonon and isotope scattering, and wave-like tunnelling between branches, on forces from r²SCAN+rVV10", "program": "The DFT code, phono3py 4.13 and FourPhonon 1.3, with our own scripts for the force constants", "known_error": "In our test of r²SCAN+rVV10 near 300 K on 14 crystals of layers or chains, and none of molecules, it was typically a factor of 1.4 from the measured value, and mostly too high."}, "notes": ["The crystal is taken as perfectly ordered, and any mixing of its elements on one kind of site, as in a solid solution, would usually lower the conductivity, and greatly if their masses differ widely.", "The conductivity is a mean over directions, for the perfect lattice as it is at 0 K, whether or not that survives to this temperature.", "The force constants were fitted to the forces in 114 randomly displaced supercells, without the long-range forces of Born charges, for which the crystal's gap in r²SCAN+rVV10 is too narrow.", "Across weak bonds the value is the least sure: in three layered crystals, other random supercells moved it by 11 to 24%, and the ratio of the best direction to the worst by up to 37%.", "The strongest bonds set the cubic forces' share, which says little of a loosely held atom.", "The carriers' medians are weighted by the heat that each mode carries, and that of the free path needn't be the product of the other two. These medians follow whichever modes still carry the heat, so more scattering can raise them.", "The carriers' speed along a direction is only its part that way, and the figures that name no direction are of the mean.", "Branches are counted from the lowest at each wavevector.", "The phonons' mesh has 2,527 wavevectors, and a listed mode's share of the heat is that of all its equivalent wavevectors together. The modes nearest Γ also stand for the longer waves that the mesh misses, so their shares, and those of the lowest frequencies, depend on the mesh.", "Tunnelling between branches is in the conductivity, and is left out of the shares of the heat and of the medians.", "At is taken as one isotope, and the defects that radioactive decay leaves in a real crystal, which lower its conductivity, are left out.", "Wavevectors q are in the reciprocal axes of the conventional cell.", "The vibrations are calculated without spin–orbit coupling, which can shift them with such heavy atoms.", "The remaining notes are on the crystal's structure and ground state.", "Nearly all the compounds of At from which the hull is built are copies of like elements' compounds, so a missing competing phase is likelier than usual.", "Spin–orbit coupling, left out unless a result names it, is strong in At. In our r²SCAN tests it raised four astatides' formation energies by 0.2 eV per At atom, lowered KAtF₄'s by as much, and narrowed the astatides' gaps by up to 0.9 eV.", "With spin–orbit coupling a gap in r²SCAN+rVV10 is usually too narrow, so it needn't be nearer the real one than the gap without."], "caution": "Some of these results are doubtful; see the notes after them.", "values": {"conductivity_W_per_m_K": 3.3, "conductivity_by_axis_W_per_m_K": {"a": 4.6, "b": 4.6, "c": 0.78}, "isotopically_pure_conductivity_W_per_m_K": 3.3, "conductivity_in_100_nm_grains_W_per_m_K": 2.4, "conductivity_by_axis_within_one_100_nm_grain_W_per_m_K": {"a": 3.4, "b": 3.4, "c": 0.33}, "frequency_below_which_heat_is_carried_in_100_nm_grains_cm-1": {"50%": 56, "90%": 111}, "percent_of_heat_by_the_lowest_three_branches_in_100_nm_grains": 54, "lattice_thermal_diffusivity_mm2_per_s": 2.3, "isochoric_heat_capacity_MJ_per_m3_K": 1.46, "heat_carriers": {"median_free_path_nm": 20, "median_speed_km_per_s": 1.8, "median_lifetime_ps": 12, "percent_of_heat_capacity_that_carries_half_the_heat": 2.4}, "heat_carriers_along_the_best_direction": {"median_speed_km_per_s": 1.5, "median_lifetime_ps": 10, "percent_of_heat_capacity_that_carries_half_the_heat": 2.0}, "heat_carriers_along_the_worst_direction": {"median_speed_km_per_s": 1.3, "median_lifetime_ps": 91, "percent_of_heat_capacity_that_carries_half_the_heat": 0.05}, "frequency_below_which_heat_is_carried_cm-1": {"50%": 39, "90%": 102}, "percent_of_heat_by_frequency_cm-1": {"0 to 20": 23, "20 to 40": 28, "40 to 60": 15, "60 to 80": 12, "80 to 100": 12, "100 to 120": 4, "120 to 140": 1, "140 to 160": 0, "over 160": 5}, "percent_of_heat_by_branch": {"1": 24, "2": 19, "3": 22, "4": 6, "5": 5, "6": 4, "7 to 15": 20}, "modes_that_carry_the_most_heat": [{"branch": 3, "at": "q = (1/19, 0, 0)", "equivalent_wavevectors": 6, "frequency_cm-1": 19, "speed_km_per_s": 3.6, "lifetime_ps": 51, "percent_of_heat": 2.9}, {"branch": 3, "at": "q = (1/19, 0, 1/7)", "equivalent_wavevectors": 6, "frequency_cm-1": 20, "speed_km_per_s": 3.5, "lifetime_ps": 51, "percent_of_heat": 2.2}, {"branch": 3, "at": "q = (0, 1/19, 1/7)", "equivalent_wavevectors": 6, "frequency_cm-1": 20, "speed_km_per_s": 3.5, "lifetime_ps": 48, "percent_of_heat": 2.1}, {"branch": 1, "at": "q = (1/19, 0, 0)", "equivalent_wavevectors": 6, "frequency_cm-1": 6, "speed_km_per_s": 1.5, "lifetime_ps": 210, "percent_of_heat": 2.0}, {"branch": 2, "at": "q = (1/19, 0, 0)", "equivalent_wavevectors": 6, "frequency_cm-1": 11, "speed_km_per_s": 2.1, "lifetime_ps": 88, "percent_of_heat": 1.8}, {"branch": 3, "at": "q = (0, 0, 1/7)", "equivalent_wavevectors": 2, "frequency_cm-1": 10, "speed_km_per_s": 2.2, "lifetime_ps": 250, "percent_of_heat": 1.5}, {"branch": 1, "at": "q = (0, 1/19, 1/7)", "equivalent_wavevectors": 6, "frequency_cm-1": 11, "speed_km_per_s": 1.8, "lifetime_ps": 120, "percent_of_heat": 1.5}, {"branch": 2, "at": "q = (0, 1/19, 1/7)", "equivalent_wavevectors": 6, "frequency_cm-1": 12, "speed_km_per_s": 2.0, "lifetime_ps": 88, "percent_of_heat": 1.3}], "heat_capacity_weighted_anharmonic_linewidth_percent_of_frequency": 2.6, "cubic_forces_at_classical_thermal_displacements_percent_of_harmonic": 16, "four_phonon_percent_of_heat_carrying_phonons_scattering": 6, "tunnelling_percent_of_conductivity": 2}, "structure": {"cell": {"a": 3.813, "c": 10.541}, "sites": [["Lu", "2d", "1/3", "2/3", 0.1176], ["C", "1a", 0, 0, 0], ["At", "2d", "1/3", "2/3", 0.6722]], "relaxed_in": "r²SCAN+rVV10", "starting_structure": "a guess, made by putting other elements into another crystal's structure, with its cell estimated from like compounds, by learned potentials and a fit to DFT's volumes"}, "ground_state": {"method": "r²SCAN+rVV10", "program": "dft", "energy_above_hull_meV_per_atom": 0, "magnetic_order": "none"}, "notes_on_the_results": {"notes": ["The conductivity would be 7% higher without four-phonon scattering, and 5% lower in the relaxation-time approximation.", "Our own correction for the longest sound waves, which phono3py's mesh samples poorly, gives 8% of the conductivity.", "The grains' walls are taken to scatter every phonon. The conductivity in grains includes 0.08 W/(m K) of tunnelling, which was calculated again with the walls' scattering added to the modes' widths. The values by axis within one grain include tunnelling.", "By the fitted force constants, the lowest optical mode at Γ is 45 cm⁻¹, moving the atoms mostly perpendicular to c, with 95% of its kinetic energy on At; and the lowest mode of the waves that double the cell, at A, is 10 cm⁻¹, moving the atoms mostly perpendicular to c, with 52% of its kinetic energy on At and 47% on Lu. Under 40 cm⁻¹ the fit can be off by tens of cm⁻¹, and can hide a weak instability. A mode can be low because its atoms are heavy, so these shares needn't show which atom is held most loosely.", "A separate calculation of its harmonic spectrum, by frozen waves, found no imaginary mode at its own wavevectors.", "The remaining notes are on the crystal's structure and ground state.", "In r²SCAN+rVV10, a gap as narrow as this crystal's is often half the real one, or less.", "Spin–orbit coupling takes the ground state's density of states at the Fermi level from 0.00 to 0.15 per eV per atom."]}, "run_times": {"this_property": ["Drawing of randomly displaced supercells: 1 s on 4 vCPUs (AMD EPYC).", "r²SCAN+rVV10 single point, 118 runs: from 78 s (20 atoms, 48 k-points) to 9.1 min (30 atoms, 72 k-points) on 16 vCPUs, summing to 6.4 h.", "phono3py and FourPhonon, phonon Boltzmann transport with three-phonon scattering and randomly sampled four-phonon processes, after a fit of force constants to given forces (5 atoms, 2,527 three-phonon q-points): 2.3 min on 16 vCPUs (AMD EPYC).", "Together these used 103 vCPU-hours."]}}